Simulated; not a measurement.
{"formula": "BiMg2MnO6", "space_group": "R3", "property": "surface energy and band edges", "of": {"face": "(0 0 0 1)", "terminations": ["Mg, with 3 O at 0.88 Å and Mn at 1.78 Å beneath it as cut", "Bi, with 3 O at 0.83 Å beneath it as cut"]}, "method": {"name": "r²SCAN on a slab, with HSE06 for the band edges that are marked so", "program": "dft", "known_error": "We haven't tested such a face's values against measurement."}, "notes": ["The slab was started in the crystal's magnetic order, and no other was tried at the face.", "The surface stress is rough: in our test on one face of a metal, it went from 0.8 to 1.9 N/m with the mesh and the thickness.", "The moments are sizes, for each element's outermost atoms, however deep those lie. Each is within a sphere whose radius is about 0.4 of its atom's shortest bond, so a change in that bond at the face changes the value by that alone.", "The cut breaks 12.7 Bi–O (2.36 Å) and 12.7 Mg–O (2.17 Å) bonds per nm², for the two new faces together.", "The slab's two sides differ, so its energy and stress are their means, and any pair of numbers is in the order of the terminations.", "The slab's atoms weren't shaken in DFT, so any distortion that orders the orbitals at the face may have been missed. In our tests with a U on six faces whose ions have a choice of orbitals, shaking lowered two surface energies, by 12 and 23%.", "The slab is bare and stoichiometric. A learned potential (PET-OMat) chose its cut and starting positions, from which r²SCAN relaxed it, with its middle held. A reconstruction may have been missed.", "The remaining notes are on the crystal's structure and ground state.", "r²SCAN can choose the wrong magnetic order, or give one to a crystal that really has none."], "caution": "Some of these results are doubtful; see the notes after them.", "structure": {"cell": {"a": 5.214, "c": 14.019}, "sites": [["Bi", "3a", 0, 0, 0], ["Mg", "3a", 0, 0, 0.2105], ["Mg", "3a", 0, 0, 0.7215], ["Mn", "3a", 0, 0, 0.5149], ["O", "9b", -0.0039, 0.6409, 0.7842], ["O", "9b", 0.0679, 0.3751, 0.2739]], "relaxed_in": "r²SCAN", "starting_structure": "a calculated one from the Alexandria database", "slab": {"atoms": 50, "thickness_A": 23.4, "surface_cell": {"a": 5.21, "b": 5.21, "gamma": 120.0}}}, "values": {"mean_surface_energy_J_per_m2": 0.58, "ionisation_energy_eV": null, "electron_affinity_eV": null, "mean_tensile_surface_stress_averaged_over_directions_N_per_m": 1.8, "outer_atoms_move_out_from_slab_middle_A": [{"Mg": -0.55}, {"Bi": 0.02}], "moment_within_spheres_of_topmost_atoms_μB": [{"Mn": 2.32}, {"Mn": 2.51}], "their_moment_within_spheres_in_the_crystal_μB": [{"Mn": 2.41}, {"Mn": 2.41}]}, "ground_state": {"method": "r²SCAN", "program": "dft", "energy_above_hull_meV_per_atom": 104, "magnetic_order": "ferromagnetic"}, "notes_on_the_results": {"notes": ["Once relaxed, the slab seems to have an electric field inside, which tilts its levels from one face to the other. So its levels are unreliable, and aren't given as values.", "The slab has no gap. That may be because its faces have states of their own or charge passes between them, but also because its d or f electrons have filled other orbitals than in the crystal, so all its values are doubtful.", "In r²SCAN+U (U = 1.7 eV on Mn) the crystal has a gap of 0.09 eV. Here it's relaxed and cut without the U, which our slabs keep only for closed shells, or for magnets with a clear gap. The slab's d or f electrons may still have settled in other orbitals than the crystal's, which isn't checked directly.", "The values leave out spin–orbit coupling, which takes the crystal's gap from 0.13 to 0.12 eV, and can move both band edges.", "The remaining notes are on the crystal's structure and ground state.", "Without a U, the gap in r²SCAN of a compound with moments on an open d shell can be several times too narrow."]}, "run_times": {"this_property": ["The learned potential PET-OMat, first guess at the structure, which DFT may not use (10 atoms): 9 s on 4 vCPUs (AMD EPYC).", "The learned potential PET-OMat, screening and relaxations of candidate slabs, 4 runs (at most 96 atoms): from 45 s (1 face) to 3.5 min (14 faces) on 16 vCPUs, summing to 7.2 min.", "r²SCAN single point, 25 runs (spin-polarised): from 18 s (30 atoms, 16 k-points, cell with vacuum) to 23 min (120 atoms, 44 k-points, cell with vacuum) on 16 vCPUs (Intel Xeon), summing to 1.9 h.", "r²SCAN single point, 4 runs (10 atoms, spin-polarised): from 95 s (288 k-points) to 1.9 min (360 k-points) on 4 vCPUs (Intel Xeon), summing to 7.2 min.", "r²SCAN relaxation in a fixed cell, 9 runs (spin-polarised, cell with vacuum): from 25 s (30 atoms, 25 k-points, 7 steps) to 19 min (80 atoms, 28 k-points, 9 steps) on 16 vCPUs (Intel Xeon), summing to 37 min.", "HSE06 single point with band energies, 2 runs (10 atoms, 4×4×4 k-mesh, bands at 2 k-points, spin-polarised): 37 to 53 s each on 16 vCPUs (Intel Xeon).", "PBEsol+U single point, 6 runs (10 atoms, 25 k-points, spin-polarised): 6 to 19 s each on 4 vCPUs (Intel Xeon), summing to 70 s.", "PBEsol+U search for the lowest filling of the orbitals (10 atoms, 25 k-points, spin-polarised, light settings): 4 s on 4 vCPUs (Intel Xeon).", "r²SCAN single point with band energies, 2 runs (10 atoms, bands at 1 k-point, spin-polarised): 17 s (4×4×4 k-mesh) and 30 s (196 k-points) on 4 vCPUs (Intel Xeon).", "r²SCAN single point with band energies (50 atoms, 110 k-points, bands at 38 k-points, spin-polarised, cell with vacuum): 10 min on 16 vCPUs (Intel Xeon).", "HSE06 single point, 3 runs (spin-polarised, cell with vacuum): from 99 s (30 atoms, 16 k-points) to 7.2 min (50 atoms, 12 k-points) on 16 vCPUs, summing to 13 min.", "Together these used 50 vCPU-hours.", "These runs were for 5 cuts of its faces together."]}}